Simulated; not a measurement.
{"formula": "ThO2", "space_group": "Fm-3m", "property": "a U for most anions' p and metals' d shells, and the gap", "method": {"name": "ACBN0, starting from the crystal as relaxed in r²SCAN", "program": "Octopus 16.4; Quantum ESPRESSO 7.5", "run_in": "PBEsol+U by ACBN0", "as_run": ["Octopus calculated a U, less its J, for each shell below, from its own orbitals and occupations by ACBN0, self-consistently in PBEsol, without spin or spin–orbit coupling and with no atom moved."], "by_quantity": ["band gap: PBEsol with ACBN0's U's"], "in_general": "ACBN0 gives most anions' p shells and most metals' filled or filling d shells a U, from their Hartree–Fock energy, self-consistently in PBEsol without spin–orbit coupling. Its orbitals aren't orthogonalised, which can change gaps by 1 eV. A magnet starts from its ground state's order, and its orbitals' states aren't searched. On 67 crystals, four magnetic, our tests missed measured gaps by 0.5 eV on average, and by up to 2.4. Octopus calculates the U's and the bands, and Quantum ESPRESSO checks the gap with the same U's. Our own scripts read the gaps from them."}, "notes": ["Octopus calculated a U, less its J, for each shell below, from its own orbitals and occupations by ACBN0, self-consistently in PBEsol, without spin or spin–orbit coupling and with no atom moved.", "Hubbard U: O 2p 6.71 eV. No other shell gets one. A state counts towards a U by its share on that shell, so the U is smaller, often by half, where the shell's band mixes with another.", "The band edges were sought on the k-mesh, and at the ground state's own edges and nearest valleys.", "The pseudopotential of Th was made with PBE."], "structure": {"cell": {"a": 5.602}, "sites": [["Th", "4a", 0, 0, 0], ["O", "8c", 0.25, 0.25, 0.25]], "relaxed_in": "r²SCAN", "starting_structure": "a measured one from the Crystallography Open Database"}, "values": {"band_gap_by_ACBN0_in_eV": 5.85, "mean_U_of_the_most_electronegative_anion's_p_shell_by_ACBN0_in_eV": 6.7}, "notes_on_the_results": {"notes": ["Band gap: those U's give 5.85 eV (Quantum ESPRESSO, which checks it, gives 5.90 eV). It is indirect, and the least direct one is 5.93 eV. In plain PBEsol, on the same structure, the gap is 4.37 eV.", "The norm-conserving pseudopotential of Th is in-house."]}, "run_times": {"this_calculation": ["Octopus, PBEsol ACBN0 self-consistent DFT+U ground state with a second run without U (3 atoms, 4×4×4 k-mesh, 24×24×24 real-space grid): 4.5 min on 16 vCPUs (Intel Xeon)."]}}